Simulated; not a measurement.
{"formula": "BaZnSi2", "space_group": "Pnma", "property": "plasma frequency and Fermi velocity", "method": {"name": "r²SCAN", "program": "The DFT code and BoltzTraP2 26.3.1", "known_error": "In our tests on 28 metals, its plasma frequencies missed the measured ones by 13% in the median and were mostly too high, most of all in the magnets Fe and FeSn, at 1.7 and 2.6 times the measured."}, "notes": ["BoltzTraP2 interpolated the bands from 6732 irreducible k-points. The sums over the Fermi surface are at 300 K, without spin–orbit coupling. The plasma frequency is Drude's, unscreened. All electrons are taken to have one mean free path λ, which isn't calculated. Correlations that make electrons heavier are left out."], "values": {"plasma_frequency_eV": 1.56, "rms_fermi_velocity_1e5_m_per_s": 3.86, "resistivity_times_mean_free_path_1e-16_ohm_m2": 83.8, "lowest_plasma_frequency_eV": 1.21, "highest_plasma_frequency_eV": 2.09, "resistivity_times_mean_free_path_along_best_axis_1e-16_ohm_m2": 50.4, "resistivity_times_mean_free_path_along_worst_axis_1e-16_ohm_m2": 127}, "structure": {"cell": {"a": 14.728, "b": 4.388, "c": 11.161}, "sites": [["Ba", "4c", 0.0538, 0.25, 0.2406], ["Ba", "4c", 0.3003, 0.25, -0.001], ["Zn", "4c", 0.0626, 0.25, 0.9378], ["Zn", "4c", 0.3075, 0.25, 0.2978], ["Si", "4c", 0.0275, 0.25, 0.5333], ["Si", "4c", 0.1146, 0.25, 0.7111], ["Si", "4c", 0.2799, 0.25, 0.7033], ["Si", "4c", 0.3731, 0.25, 0.5163]], "relaxed_in": "r²SCAN", "starting_structure": "a calculated one from the Alexandria database"}, "ground_state": {"method": "r²SCAN", "program": "dft", "energy_above_hull_meV_per_atom": 59, "magnetic_order": "none"}, "notes_on_the_results": {"notes": ["The plasma frequency is 2.09 eV along b, 1.22 along c and 1.21 along a, with a root mean square of 1.56. On their own k-mesh, these sums have 0.14 states per eV and atom at the Fermi level.", "The resistivity times λ is 50.4 × 10⁻¹⁶ Ω m² along b, 125 along a and 127 along c, with a harmonic mean of 83.8."]}, "run_times": {"this_property": ["r²SCAN single point with band energies, 21 runs (32 atoms, 72 k-points): from 60 s (bands at 69 k-points) to 9.1 min (bands at 930 k-points) on 16 vCPUs, summing to 87 min.", "BoltzTraP2, band interpolation and Boltzmann transport, 6 runs (32 atoms): from 2 s (10 bands, 32 irreducible k-points) to 34 s (12 bands, 2,520 irreducible k-points) on 4 vCPUs (AMD EPYC), summing to 50 s.", "BoltzTraP2, band interpolation and Boltzmann transport (32 atoms, 12 bands, 6,732 irreducible k-points): 2.5 min on 32 vCPUs (Intel Xeon).", "Together these used 24 vCPU-hours."]}}